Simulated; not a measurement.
{"series": "recombinative desorption, as the strain changes (reaction: Cl* + H* → HCl(g); crystal: Ge; face: (001)-2×1; cover of the other sites: H; at neighbouring atoms of two dimers in one row (Ge–Cl and Ge–H))", "what_changes": "the strain", "about": "These values are gathered from the members' own records, and the series may have further members that aren't given here. A pair of members is compared in the methods that have both. The methods disagree on it if two put it in opposite orders, each by more than any stated margin, and it's otherwise too close to tell if one is within that margin. Signs are counted likewise. A percentage is null where the mean size is within the margin. Agreement between methods doesn't show that they're right.", "quantities": [{"quantity": "the largest rise on the whole way from the reactants to the products, any desorption included, in eV", "methods_and_checks": ["Plane-wave PAW DFT on slabs in the DFT code, with no zero-point terms. A learned potential proposed the structures, r²SCAN+rVV10 converged them, and any other method is a single point on those. This sort of step missed our check against measurements. Against 6 measured barriers to the desorption of H₂ from Si, Ge and diamond, and of HCl and HBr from Ge, with zero-point terms added and the lowest of our mechanisms for each, r²SCAN+rVV10 was off by 0.33 eV on average (15% of their mean size), and too high in 4. On the same structures the error was 0.34 eV (15%) in HSE06-D3(BJ), 0.43 eV (19%) in rev-vdW-DF2, 0.49 eV (21%) in RPBE. Of 8 differences over 0.3 eV between those cases, r²SCAN+rVV10 had the right sign in 8, and was off by 0.63 eV (39%) on average. Most of the references rest on desorption peaks with an assumed prefactor, and are uncertain by about 15%. The largest misses, on diamond, are each for one mechanism. RPBE has no dispersion term, so can put a state that dispersion binds, as it does a large adsorbed molecule, far too high. The methods' agreement is therefore also counted without it. A value “on a cluster” is a hybrid's on the slab, corrected to the named method on a cluster that is cut from it, and so isn't independent of that hybrid's."], "members": [{"member": "strained by −3.0% in its plane", "note": "Its own record lists a doubt.", "r²SCAN+rVV10": 2.35, "HSE06-D3(BJ)": 2.35, "rev-vdW-DF2": 1.9, "RPBE": 1.64, "ωB97M-V on a cluster": 2.44}, {"member": "strained by −1.5% in its plane", "note": "No saddle was found.", "r²SCAN+rVV10": 2.36, "HSE06-D3(BJ)": 2.36, "rev-vdW-DF2": 1.91, "RPBE": 1.91, "ωB97M-V on a cluster": 2.45}, {"member": "none", "note": "No saddle was found.", "r²SCAN+rVV10": 2.36, "HSE06-D3(BJ)": 2.35, "rev-vdW-DF2": 1.92, "RPBE": 1.66, "ωB97M-V on a cluster": 2.46}, {"member": "strained by +1.5% in its plane", "note": "No saddle was found.", "r²SCAN+rVV10": 2.36, "HSE06-D3(BJ)": 2.35, "rev-vdW-DF2": 1.92, "RPBE": 1.66, "ωB97M-V on a cluster": 2.46}], "agreement": {"margin": 0.03, "all methods but RPBE and ωB97M-V on a cluster": {"on_each_member's_sign": {"agree": 4, "disagree": 0}, "on_each_pair's_order": {"agree": 0, "disagree": 0, "too_close_to_tell": 6}}, "all methods": {"on_each_member's_sign": {"agree": 4, "disagree": 0}, "on_each_pair's_order": {"agree": 0, "disagree": 0, "too_close_to_tell": 6}}, "HSE06-D3(BJ) against r²SCAN+rVV10": {"on_each_member's_sign": {"agree": 4, "disagree": 0}, "on_each_pair's_order": {"agree": 0, "disagree": 0, "too_close_to_tell": 6}, "mean_difference": -0.005, "mean_absolute_difference_as_percent_of_the_mean_size": 0.2, "mean_absolute_difference_in_changes_between_members_as_percent_of_their_mean_size": null}, "rev-vdW-DF2 against r²SCAN+rVV10": {"on_each_member's_sign": {"agree": 4, "disagree": 0}, "on_each_pair's_order": {"agree": 0, "disagree": 0, "too_close_to_tell": 6}, "mean_difference": -0.445, "mean_absolute_difference_as_percent_of_the_mean_size": 18.9, "mean_absolute_difference_in_changes_between_members_as_percent_of_their_mean_size": null}, "RPBE against r²SCAN+rVV10": {"on_each_member's_sign": {"agree": 4, "disagree": 0}, "on_each_pair's_order": {"agree": 0, "disagree": 0, "too_close_to_tell": 6}, "mean_difference": -0.64, "mean_absolute_difference_as_percent_of_the_mean_size": 27.1, "mean_absolute_difference_in_changes_between_members_as_percent_of_their_mean_size": null}, "ωB97M-V on a cluster against r²SCAN+rVV10": {"on_each_member's_sign": {"agree": 4, "disagree": 0}, "on_each_pair's_order": {"agree": 0, "disagree": 0, "too_close_to_tell": 6}, "mean_difference": 0.095, "mean_absolute_difference_as_percent_of_the_mean_size": 4.0, "mean_absolute_difference_in_changes_between_members_as_percent_of_their_mean_size": null}}}, {"quantity": "the reaction energy, in eV", "methods_and_checks": ["Plane-wave PAW DFT on slabs in the DFT code, with no zero-point terms. A learned potential proposed the structures, r²SCAN+rVV10 converged them, and any other method is a single point on those. This sort of step missed our check against measurements. Against 6 measured barriers to the desorption of H₂ from Si, Ge and diamond, and of HCl and HBr from Ge, with zero-point terms added and the lowest of our mechanisms for each, r²SCAN+rVV10 was off by 0.33 eV on average (15% of their mean size), and too high in 4. On the same structures the error was 0.34 eV (15%) in HSE06-D3(BJ), 0.43 eV (19%) in rev-vdW-DF2, 0.49 eV (21%) in RPBE. Of 8 differences over 0.3 eV between those cases, r²SCAN+rVV10 had the right sign in 8, and was off by 0.63 eV (39%) on average. Most of the references rest on desorption peaks with an assumed prefactor, and are uncertain by about 15%. The largest misses, on diamond, are each for one mechanism. RPBE has no dispersion term, so can put a state that dispersion binds, as it does a large adsorbed molecule, far too high. The methods' agreement is therefore also counted without it. A value “on a cluster” is a hybrid's on the slab, corrected to the named method on a cluster that is cut from it, and so isn't independent of that hybrid's."], "members": [{"member": "strained by −3.0% in its plane", "note": "Its own record lists a doubt.", "r²SCAN+rVV10": 2.35, "HSE06-D3(BJ)": 2.35, "rev-vdW-DF2": 1.9, "RPBE": 1.62, "ωB97M-V on a cluster": 2.44}, {"member": "strained by −1.5% in its plane", "r²SCAN+rVV10": 2.36, "HSE06-D3(BJ)": 2.36, "rev-vdW-DF2": 1.91, "RPBE": 1.64, "ωB97M-V on a cluster": 2.45}, {"member": "none", "r²SCAN+rVV10": 2.36, "HSE06-D3(BJ)": 2.35, "rev-vdW-DF2": 1.92, "RPBE": 1.66, "ωB97M-V on a cluster": 2.46}, {"member": "strained by +1.5% in its plane", "r²SCAN+rVV10": 2.36, "HSE06-D3(BJ)": 2.35, "rev-vdW-DF2": 1.92, "RPBE": 1.66, "ωB97M-V on a cluster": 2.46}], "agreement": {"margin": 0.03, "all methods but RPBE and ωB97M-V on a cluster": {"on_each_member's_sign": {"agree": 4, "disagree": 0}, "on_each_pair's_order": {"agree": 0, "disagree": 0, "too_close_to_tell": 6}}, "all methods": {"on_each_member's_sign": {"agree": 4, "disagree": 0}, "on_each_pair's_order": {"agree": 0, "disagree": 0, "too_close_to_tell": 6}}, "HSE06-D3(BJ) against r²SCAN+rVV10": {"on_each_member's_sign": {"agree": 4, "disagree": 0}, "on_each_pair's_order": {"agree": 0, "disagree": 0, "too_close_to_tell": 6}, "mean_difference": -0.005, "mean_absolute_difference_as_percent_of_the_mean_size": 0.2, "mean_absolute_difference_in_changes_between_members_as_percent_of_their_mean_size": null}, "rev-vdW-DF2 against r²SCAN+rVV10": {"on_each_member's_sign": {"agree": 4, "disagree": 0}, "on_each_pair's_order": {"agree": 0, "disagree": 0, "too_close_to_tell": 6}, "mean_difference": -0.445, "mean_absolute_difference_as_percent_of_the_mean_size": 18.9, "mean_absolute_difference_in_changes_between_members_as_percent_of_their_mean_size": null}, "RPBE against r²SCAN+rVV10": {"on_each_member's_sign": {"agree": 4, "disagree": 0}, "on_each_pair's_order": {"agree": 0, "disagree": 0, "too_close_to_tell": 6}, "mean_difference": -0.712, "mean_absolute_difference_as_percent_of_the_mean_size": 30.2, "mean_absolute_difference_in_changes_between_members_as_percent_of_their_mean_size": null}, "ωB97M-V on a cluster against r²SCAN+rVV10": {"on_each_member's_sign": {"agree": 4, "disagree": 0}, "on_each_pair's_order": {"agree": 0, "disagree": 0, "too_close_to_tell": 6}, "mean_difference": 0.095, "mean_absolute_difference_as_percent_of_the_mean_size": 4.0, "mean_absolute_difference_in_changes_between_members_as_percent_of_their_mean_size": null}}}]}